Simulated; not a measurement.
{"formula": "LaPO4", "space_group": "P2_1/c", "property": "relaxed structure and ground state", "method": {"name": "AM05", "program": "VASP 6.6.1", "in_general": "The crystal is relaxed with density functional theory in VASP, a plane-wave PAW code, using AM05, a GGA functional, with spin. DFT starts from a learned potential's guess (PET-MAD or PET-OMat) where that lies near the starting structure, and from the starting structure too where the guess goes far. A few collinear magnetic orders are tried wherever a moment survives, and the relaxation keeps the starting symmetry unless such an order lowers it. All this is at 0 K, for perfectly ordered crystals, without zero-point energy, spin–orbit coupling, a Hubbard U or long-range dispersion forces. VASP gives the energies, forces and stresses, and our own optimiser moves the atoms and the cell, with the stress corrected for the finite cutoff."}, "structure": {"cell": {"a": 6.474, "b": 7.093, "c": 8.25, "beta": 125.96}, "sites": [["La", "4e", 0.1854, 0.1589, 0.2845], ["P", "4e", 0.3064, 0.6625, 0.1953], ["O", "4e", 0.1145, 0.6702, 0.618], ["O", "4e", 0.1915, 0.506, 0.2503], ["O", "4e", 0.3335, 0.6045, 0.0278], ["O", "4e", 0.4193, 0.214, 0.1283]], "relaxed_in": "AM05", "starting_structure": "a measured one from the Crystallography Open Database", "before_relaxation": {"space_group": "P2_1/c", "cell": {"a": 6.503, "b": 7.071, "c": 8.28, "beta": 126.59}, "sites": [["La", "4e", 0.1809, 0.1603, 0.2815], ["P", "4e", 0.3074, 0.6639, 0.1953], ["O", "4e", 0.1165, 0.6685, 0.6201], ["O", "4e", 0.1974, 0.5077, 0.2497], ["O", "4e", 0.327, 0.6071, 0.0252], ["O", "4e", 0.4176, 0.2168, 0.1277]]}}, "values": {"volume_Å3_per_atom": 12.78, "density_g_per_cm3": 5.07, "band_gap_eV": 4.75, "least_direct_gap_eV": 4.75, "magnetic_order": "none"}, "measured": ["Measured at an unlisted temperature: a = 6.503 Å, b = 7.071 Å, c = 8.280 Å and β = 126.59° (Ni et al., American Mineralogist 80, 21, 1995; COD 9001647). The relaxed volume is 0.3% larger. In the measured cell, the relaxed fractional coordinates put every atom within 0.05 Å of its measured place."], "notes_on_the_results": {"notes": ["Relaxed LaPO₄: space group P2_1/c, 24 atoms in the primitive cell, 12.78 Å³ per atom, 5.07 g/cm³", "Neighbours: La has 9 O at 2.47 to 2.78 Å [1 more O at 3.25 Å]. P has 4 O (2 at 1.54, 1 at 1.55 and 1 at 1.56 Å). O1 has 1 P at 1.56 Å and 3 La (1 at 2.61, 1 at 2.69 and 1 at 2.78 Å). O2 has 1 P at 1.54 Å and 2 La at 2.48 and 2.53 Å. O3 has 1 P at 1.55 Å and 2 La at 2.48 and 2.57 Å. O4 has 1 P at 1.54 Å and 2 La at 2.47 and 2.53 Å.", "Elemental O couldn't be calculated in AM05, so there is no formation energy.", "Magnetism: no moments survive from a start with parallel spins.", "Band gap (AM05): 4.75 eV, direct, at the zone-boundary point k = (0.5, 0, 0). The conduction bands are as low at a point near k = (0.33, 0, −0.33), to within 0.01 eV. Here k is in the reciprocal axes of the conventional cell."]}, "run_times": {"this_calculation": ["VASP, AM05 single point, 2 runs (24 atoms): 1.8 min (16 k-points, spin-polarised, light settings) and 2.6 min (72 k-points) on 32 vCPUs (AMD EPYC).", "The learned potential PET-OMat, finite-difference Hessian to precondition DFT's relaxation (24 atoms): 12 s on 4 vCPUs (AMD EPYC).", "VASP, AM05 relaxation (24 atoms, 16 k-points, 3 steps): 1.7 min on 32 vCPUs (Intel Xeon).", "VASP, AM05 single point with band energies (24 atoms, 36 k-points, bands at 126 k-points): 10 min on 32 vCPUs (AMD EPYC).", "Together these used 8.6 vCPU-hours."]}}